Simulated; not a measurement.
{"formula": "La15Mg4Al", "space_group": "P4/mmm", "property": "relaxed structure and formation energy", "method": {"name": "r²SCAN", "program": "dft", "known_error": "On alloys and other crystals with few anions or none in our tests, it missed measured formation enthalpies by 0.05 eV per atom and volumes by 1.5% on average. Its competing phases and elements may have used any of our builds. Put on one zero, their energies agreed within 0.13 meV per atom in nine of ten, but about one magnetic run in fifty ended in another state."}, "notes": ["DFT took every step of the relaxation. No distortion of lower symmetry was looked for, except any that an order of spins or orbitals brings, so the crystal may be unstable against one.", "The hull is built from a list of measured and predicted phases of these elements, in the same method. Most of those were relaxed by a learned potential and then loosely by DFT, which in a few left the potential's cell as it was.", "The states at the Fermi level are averaged over about 0.1 eV.", "A label such as La1 counts that element's sites, in the structure's order.", "The formation energy is relative to double hcp La, hcp Mg and fcc Al.", "Our list of phases has no other structure of this formula, so none was compared."], "caution": "Some of these results are doubtful; see the notes after them.", "structure": {"cell": {"a": 5.852, "c": 19.497}, "sites": [["La", "1a", 0, 0, 0], ["La", "2e", 0, 0.5, 0.5], ["La", "2g", 0, 0, 0.2], ["La", "2g", 0, 0, 0.3795], ["La", "4i", 0, 0.5, 0.0934], ["La", "4i", 0, 0.5, 0.3029], ["Mg", "2h", 0.5, 0.5, 0.1978], ["Mg", "2h", 0.5, 0.5, 0.4026], ["Al", "1c", 0.5, 0.5, 0]], "relaxed_in": "r²SCAN", "before_relaxation": {"source": "a calculated one from the Alexandria database", "space_group": "P4/mmm", "cell": {"a": 5.893, "c": 19.077}, "sites": [["La", "1a", 0, 0, 0], ["La", "2e", 0, 0.5, 0.5], ["La", "2g", 0, 0, 0.2017], ["La", "2g", 0, 0, 0.3933], ["La", "4i", 0, 0.5, 0.0935], ["La", "4i", 0, 0.5, 0.2985], ["Mg", "2h", 0.5, 0.5, 0.1955], ["Mg", "2h", 0.5, 0.5, 0.4], ["Al", "1c", 0.5, 0.5, 0]]}}, "values": {"formation_energy_eV_per_atom": -0.024, "energy_above_hull_meV_per_atom": 87, "cohesive_energy_eV_per_atom": 3.49, "band_gap_eV": 0.0, "states_at_fermi_level_per_eV_per_atom": 1.16, "unenhanced_sommerfeld_coefficient_mJ_per_K2_per_mol_of_atoms": 2.72, "density_g_per_cm3": 5.49, "volume_Å3_per_atom": 33.38, "magnetic_order": "none", "dimensions_of_bonding": 3, "is_polar": false, "nearest_neighbours_Å": {"La–La": 3.28, "La–Al": 3.45, "La–Mg": 3.49}, "neighbours": {"La1": "10 La (8 at 3.45 and 2 at 3.90 Å)", "La2": "4 Mg at 3.49 Å and 10 La (4 at 3.75, 2 at 3.84 and 4 at 4.14 Å)", "La3": "10 La at 3.50 to 3.90 Å and 4 Mg at 4.14 Å", "La4": "9 La (4 at 3.28, 1 at 3.50 and 4 at 3.75 Å)", "La5": "10 La (5 at 3.45 to 3.64 and 5 at 4.09 to 4.14 Å), 2 Al at 3.45 Å and 2 Mg at 3.56 Å", "La6": "10 La at 3.28 to 4.14 Å and 4 Mg (2 at 3.51 and 2 at 3.57 Å)", "Mg1": "12 La (4 at 3.56, 4 at 3.57 and 4 at 4.14 Å), 1 Al at 3.86 Å and 1 Mg at 3.99 Å", "Mg2": "8 La (4 at 3.49 and 4 at 3.51 Å)", "Al": "8 La at 3.45 Å"}, "shortest_distances_of_other_pairs_Å": {"Mg–Mg": 3.8}, "lowest_mixture_of_other_formulas": [{"formula": "La4Mg", "space_group": "I4/mmm", "share_of_atoms": 0.667, "formation_energy_eV_per_atom": -0.065, "structure_is_from": "the Materials Project"}, {"formula": "La3Al", "space_group": "P6_3/mmc", "share_of_atoms": 0.2, "formation_energy_eV_per_atom": -0.259, "structure_is_from": "the Materials Project"}, {"formula": "LaMg", "space_group": "Pm-3m", "share_of_atoms": 0.133, "formation_energy_eV_per_atom": -0.125, "structure_is_from": "the Materials Project"}], "energy_above_that_mixture_meV_per_atom": 87, "lower_form_from_a_second_start": {"space_group": "P4/mmm", "cell": {"a": 5.1, "c": 25.527}, "sites": [["La", "1a", 0, 0, 0], ["La", "2e", 0, 0.5, 0.5], ["La", "2g", 0, 0, 0.1981], ["La", "2g", 0, 0, 0.399], ["La", "4i", 0, 0.5, 0.095], ["La", "4i", 0, 0.5, 0.2981], ["Mg", "2h", 0.5, 0.5, 0.1978], ["Mg", "2h", 0.5, 0.5, 0.3991], ["Al", "1c", 0.5, 0.5, 0]]}}, "notes_on_the_results": {"notes": ["Started from a learned potential's guess instead, DFT relaxes the crystal into another form, with space group P4/mmm and 33.20 Å³ per atom, which is 47 meV per atom lower, and which the energy above the hull doesn't count.", "Neighbours in that form: La1 has 8 La at 3.52 Å and 4 Al at 3.61 Å [cuboctahedron]. La2, La3 and La4 have 8 La at 3.61 to 3.66 Å and 4 Mg at 3.61 to 3.62 Å [cuboctahedron]. La5 has 8 La (2 at 3.52, 4 at 3.61 and 2 at 3.66 Å), 2 Al at 3.52 Å and 2 Mg at 3.66 Å [cuboctahedron]. La6 has 8 La (6 at 3.61 and 2 at 3.62 Å) and 4 Mg (2 at 3.61 and 2 at 3.63 Å) [cuboctahedron]. Mg1 and Mg2 have 12 La at 3.61 to 3.66 Å [cuboctahedron]. Al has 12 La (8 at 3.52 and 4 at 3.61 Å) [cuboctahedron].", "The other values and the later notes are of the crystal, and not of that form.", "No lower state came from starting with parallel or opposed spins."]}, "run_times": {"relaxation_and_ground_state": ["The learned potential PET-MAD, first guess at the structure, which DFT may not use (20 atoms): 10 s on 4 vCPUs (AMD EPYC).", "r²SCAN single point, 5 runs (20 atoms): from 32 s (50 k-points, light settings) to 2.0 min (18 k-points, spin-polarised) on 4 vCPUs (Intel Xeon), summing to 5.2 min.", "r²SCAN single point, 40 runs: from 13 s to 99 s (both of those: 20 atoms, 50 k-points, spin-polarised, light settings) on 16 vCPUs, summing to 20 min.", "r²SCAN relaxation, 5 runs (20 atoms): from 16 s (32 k-points, 7 steps) to 4.8 min (64 k-points, spin-polarised, 9 steps) on 16 vCPUs, summing to 8.3 min.", "r²SCAN single point with band energies (20 atoms, 64 k-points, bands at 57 k-points): 35 s on 16 vCPUs (Intel Xeon).", "Together these used 8.1 vCPU-hours."]}}